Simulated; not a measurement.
{"formula": "Y3Mg3Ir2Ag", "space_group": "P-62m", "property": "Bader charges", "method": {"name": "r²SCAN, with Bader's analysis of the density", "program": "our DFT code", "known_error": "In our tests on over 100 crystals, our DFT code's and VASP's mean charges of an element differed by 0.01 e in the median, and by about 0.3 e at most, in perchlorates, where our DFT code's match a calculation with all the electrons."}, "notes": ["A Bader charge is not an oxidation state: in a salt it's usually smaller, and in an alloy it also counts how the atoms share the space.", "Our own script averages the atoms' charges, and gives any maximum of the density on a bond between two like atoms of a non-metal or metalloid to those atoms.", "Electrons between the atoms, as in an electride, count as an atom's unless the density has a maximum there.", "The values leave out spin–orbit coupling."], "structure": {"cell": {"a": 7.401, "c": 4.034}, "sites": [["Y", "3f", 0.4215, 0, 0], ["Mg", "3g", 0.7469, 0, 0.5], ["Ir", "2d", "1/3", "2/3", 0.5], ["Ag", "1a", 0, 0, 0]], "relaxed_in": "r²SCAN", "starting_structure": "a calculated one from the Open Quantum Materials Database"}, "values": {"mean_charges_e": {"Y": 1.61, "Mg": 1.39, "Ir": -3.06, "Ag": -2.9}, "mean_basin_volumes_Å3": {"Y": 16.4, "Mg": 7.5, "Ir": 39.2, "Ag": 41.1}}, "ground_state": {"method": "r²SCAN", "program": "our DFT code", "energy_above_hull_meV_per_atom": 12, "magnetic_order": "none"}, "run_times": {"this_property": ["Our DFT code, r²SCAN single point with Bader charges (9 atoms, 588 k-points): 31 s on 4 vCPUs (AMD EPYC)."]}}